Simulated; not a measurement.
{"formula": "Rb2Sb2Se3S", "space_group": "P1", "property": "point defect", "of": {"defect": "Sn on Sb's site", "site": ["Sb", "1a", 0.7319, 0.2567, 0.4662]}, "method": {"name": "r²SCAN+rVV10 supercell at one k-point, searched from several starting structures in PBEsol, corrected for its size, and set against HSE06's band edges", "program": "VASP 6.6.1, with our DFT code for the band edges and the permittivity, and pydefect 0.10.1 for the correction", "known_error": "Twenty donors' levels were 0.15 eV from measured ones on average, but the seven deeper than 0.1 eV were 0.4 off and the worst 1.4, and localised holes were up to 0.8 eV too deep; formation energies were 0.5 eV off for Schottky and Frenkel pairs, nearly all in halides, and a like calculation of neutral oxygen vacancies was 0.8 eV off."}, "notes": ["Charges from +1 to −1 were calculated, in a supercell of 48 atoms whose images lie 12.6 Å apart. There, at one mean-value k-point, away from Γ, VASP relaxed eleven defect structures with PBEsol, and then, with r²SCAN+rVV10, the best at each charge that the defect held. A relaxation stops, often at its first step in the second functional, once it is predicted to gain under 4 meV more in the first or 8 meV in the second, and that gain is counted. One that runs out of steps may have up to 50 meV left. The size correction (after Kumagai and Oba) uses a static permittivity of 5 to 32 by axis. Of two sites it is on the one that is lowest at a charge of −1, by 0.03 eV in PBEsol. Its other charges were started only there, and on another site its levels may differ.", "The remaining notes are on the crystal's structure and ground state.", "The gap in r²SCAN+rVV10 is typically 20 to 30% too narrow, by our tests."], "caution": "Some of these results are doubtful; see the notes after them.", "values": {"host_band_gap_eV": 2.14, "stable_charges": [1, 0, -1], "transition_levels": [{"charges": "+1/0", "above_valence_band_eV": null, "below_conduction_band_eV": null}, {"charges": "0/-1", "above_valence_band_eV": 1.04, "below_conduction_band_eV": 1.1, "kind": "hole localised at the defect"}], "formation_energy_with_fermi_level_at_valence_band_top_eV": {"+1": -0.24, "0": 0.39, "-1": 1.43}, "formation_energy_with_fermi_level_in_mid_gap_eV": 0.36, "growth_for_these_energies": {"favours_the_defect": "most", "chemical_potentials_from_elements_at_0_K_eV": {"Sn": -0.41, "Sb": 0.0}, "in_equilibrium_with": ["the phases into which the crystal would decompose, in its place", "solid RbSbS₂ from the Materials Project", "solid RbSbSe₂ from the Materials Project", "solid SnSe from the Materials Project", "solid Rb₂SnSeS₂ from OQMD"]}, "unpaired_electrons": {"+1": 0, "0": 1, "-1": 0}}, "structure": {"cell": {"a": 6.63, "b": 6.794, "c": 7.117, "alpha": 113.72, "beta": 106.92, "gamma": 93.58}, "sites": [["Rb", "1a", 0, 0, 0], ["Rb", "1a", 0.3137, 0.7146, 0.4805], ["Sb", "1a", 0.5668, 0.44, 0.9929], ["Sb", "1a", 0.7319, 0.2567, 0.4662], ["Se", "1a", 0.3674, 0.2346, 0.5242], ["Se", "1a", 0.8017, 0.6285, 0.4579], ["Se", "1a", 0.9313, 0.4637, 0.9297], ["S", "1a", 0.5105, 0.0928, 0.0101]], "relaxed_in": "r²SCAN+rVV10", "starting_structure": "a calculated one from the Open Quantum Materials Database"}, "ground_state": {"method": "r²SCAN+rVV10", "program": "our DFT code", "energy_above_hull_meV_per_atom": 21, "magnetic_order": "none"}, "notes_on_the_results": {"notes": ["Aligned by the mean electrostatic potential, HSE06's valence-band top lies 0.22 eV below r²SCAN+rVV10's, and its conduction-band bottom 0.28 eV above r²SCAN+rVV10's, whose gap is 1.64 eV with the supercell's settings. These values leave out spin–orbit coupling, which narrows the ground state's gap by 0.05 eV. Unless it is said below, a deep level stays put while those edges move, so its depth changes by that edge's shift.", "The level (+1/0) isn't settled, since if the localised hole comes out too deep, it comes out too near the valence band. The crossing (+1/−1) doesn't depend on that, and lies 0.84 eV above the valence-band top. At the level (0/−1) the hole is localised on and around one Sn (one with 1 S and 3 Se neighbours). Its energy is taken from the orbital that it empties, in the distorted cell with that orbital filled, since r²SCAN would spread it out, and moves with the valence-band top from r²SCAN to HSE06. In our tests holes that spread this far over their neighbours came out 0.2 to 0.3 eV too deep in a cell of the usual size.", "At a charge of −1, it has 3 Se at 2.69 to 2.93 Å and 1 S at 2.94 Å, where Sb had 3 Se at 2.57 to 2.85 Å and 1 S at 2.84 Å. At a charge of +1, it has 1 S at 2.49 Å and 3 Se at 2.50 to 2.60 Å, where Sb had 3 Se at 2.57 to 2.85 Å and 1 S at 2.84 Å, and lies 1.2 Å off the site, and 2 Se atoms have moved 0.7 to 0.9 Å away from the defect's site. At a charge of 0 the defect has the localised hole. 35% of its orbital is on one Sn, with 38% in all on three Se and 14% on one S nearby. The Sn's 3 bonds to Se, of 2.69 to 2.93 Å, shorten by 0.11 Å, and its bond to S, of 2.94 Å, shortens by 0.20 Å. The Sn moves 0.35 Å relative to those neighbours.", "These energies put the crystal 21 meV per atom above its competing phases of other formulas, which is within the functional's error, so it is taken as level with them, which narrows the chemical potentials' range or fixes them.", "The following capture's numbers are only for information, and aren't settled, since the carrier is loosely trapped, and in GaN such a one's emission came out 0.8 eV too low. At a charge of 0 the defect can capture an electron from the conduction-band bottom, which frees 1.10 eV. The atoms then move, by 5.6 amu^½ Å in mass-weighted distance, and give 0.61 eV to phonons, so the emission peaks at 0.49 eV. Of that relaxation, 0.16 eV is the correction for the cell's size, mostly for the ions' polarisation beyond it. The motion and its forces are only those within the cell. By the forces that set off that motion, the phonons' mean energy is 21 meV, and so the Huang–Rhys factor is 29. That makes the band 0.27 eV wide at half its height in the cold, and 0.43 eV at 300 K. The two states' parabolas cross 0.10 eV up, which is the classical barrier to capture without light. Any error in HSE06's gap passes into these energies.", "At a charge of +1 at least one starting structure didn't settle, or rearranged the whole cell, and is left out.", "By this method a hole also traps itself in the perfect crystal, by perhaps 0.24 eV, so no more than the rest of its depth binds it to the defect.", "These numbers aren't settled, and are only for information. Counted from the valence-band top, the runs put the level (+1/0) at 0.63 eV.", "With the Fermi level less than 0.24 eV above the valence-band top, or less than 0.71 eV below the conduction-band bottom, its energy is below zero, so it would form until it had pushed the Fermi level back.", "The charge 0 is stable by only 0.21 eV, which is within this method's error, so it may not be stable at all. Only the nearest neighbours are listed, so longer bonds may be left out."]}, "run_times": {"this_property": ["Our DFT code, r²SCAN single point (8 atoms, 36 k-points): 9 s on 4 vCPUs (Intel Xeon).", "Our DFT code, r²SCAN single point (8 atoms, 150 k-points): 10 s on 16 vCPUs (Intel Xeon).", "Our DFT code, r²SCAN single point with band energies (8 atoms, 36 k-points, bands at 155 k-points): 17 s on 16 vCPUs (Intel Xeon).", "Our DFT code, r²SCAN single point with band energies, 4 runs (8 atoms): from 15 s (36 k-points, bands at 15 k-points) to 26 s (36 k-points, bands at 80 k-points) on 4 vCPUs (Intel Xeon), summing to 81 s.", "Our DFT code, HSE06 single point with band energies (8 atoms, 48 k-points, bands at 3 k-points): 3.4 min on 16 vCPUs (Intel Xeon).", "Our DFT code, r²SCAN DFPT Γ-point phonons, permittivity and Born charges with their ground state (8 atoms, 4×4×4 k-mesh, further k-points of its own for the field's response): 54 s on 16 vCPUs (AMD EPYC).", "pydefect, finite-size charge corrections, 17 runs: 1 to 2 s each on 4 vCPUs (AMD EPYC), summing to 29 s.", "Its runs, timed or not, include those on the perfect crystal, and any on an element, but not those behind its hull of competing phases."]}}